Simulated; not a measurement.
{"formula": "Cu3NbSe2S2", "space_group": "Cmm2", "property": "point defect", "of": {"defect": "Nb vacancy"}, "method": {"name": "DD-RSH-CAM supercell at one k-point, with the atoms held where r²SCAN left them after a search in PBEsol, and corrected for its size", "program": "VASP 6.6.1, with our DFT code for the band gap and the permittivities, and pydefect 0.10.1 for the correction"}, "notes": ["Charges from +1 to −5 were calculated, in a supercell of 48 atoms whose images lie 9.8 Å apart. There, at one mean-value k-point, away from Γ, VASP relaxed 49 defect structures with PBEsol, and then, with r²SCAN, the best at each charge that the defect held. A relaxation stops, often at its first step in the second functional, once it is predicted to gain under 4 meV more in the first or 8 meV in the second, and that gain is counted. One that runs out of steps may have up to 50 meV left. The size correction (after Kumagai and Oba) uses a static permittivity of 6.8 to 6.9 by axis.", "The remaining notes are on the crystal's structure and ground state.", "r²SCAN puts Cu's and Ag's filled d levels too high, so such a compound's gap is typically 0.6 to 1.1 eV too narrow, and can close."], "caution": "Some of these results are doubtful; see the notes after them.", "structure": {"cell": {"a": 7.763, "b": 8.004, "c": 5.568}, "sites": [["Cu", "2a", 0, 0, 0], ["Cu", "4c", 0.25, 0.25, 0.4815], ["Nb", "2a", 0, 0, 0.4952], ["Se", "4d", 0.2585, 0, 0.7445], ["S", "4e", 0, 0.2344, 0.2519]], "relaxed_in": "r²SCAN", "starting_structure": "a calculated one from the Materials Project"}, "values": {"host_band_gap_eV": 2.78, "stable_charges": [0, -1, -2], "further_charges_may_be_stable": true, "transition_levels": [{"charges": "0/-1", "above_valence_band_eV": 1.86, "below_conduction_band_eV": 0.91}, {"charges": "-1/-2", "above_valence_band_eV": 2.44, "below_conduction_band_eV": 0.33}]}, "ground_state": {"method": "r²SCAN", "program": "our DFT code", "energy_above_hull_meV_per_atom": 0, "magnetic_order": "none"}, "notes_on_the_results": {"notes": ["VASP then ran DD-RSH-CAM on six of the defect's structures and on the perfect cell, with the atoms held. Those are the states that were stable in r²SCAN or might become so, and the hybrid hasn't tested any other charge. The valence-band top is the perfect cell's highest level, moved by r²SCAN's step from its k-point to the true top, and the gap of 2.8 eV is DD-RSH-CAM's by our DFT code. DD-RSH-CAM's share of exact exchange falls from 100% at short range to 15% at long range, which is the inverse of the crystal's electronic permittivity, and is half way between at 0.4 Å. Where a band edge is made of d levels whose shell isn't full, DD-RSH-CAM's gap can be far too wide: by 1 to 3 eV in the monoxides from MnO to NiO (Liu et al., 2020, J. Phys.: Condens. Matter 32, 015502). In our tests it is 0.7 eV too wide in TiO₂, whose shell is empty, and in LiCoO₂, whose cobalt has no moment, it is 6.5 eV where HSE06 gives 4.2. In our tests DD-RSH-CAM gives Cu₂O its measured gap, but makes those of CuCl, CuBr and CuI 0.5 to 0.8 eV too wide.", "As the Fermi level rises through the gap, the defect's charge goes from 0 to −1, then −2. (0/−1) lies 1.86 eV above the valence-band top and 0.91 eV below the conduction-band bottom. (−1/−2) lies 2.44 eV above the valence-band top and 0.33 eV below the conduction-band bottom. No positive state was found to be stable in the gap.", "Counting from the valence-band top, the study from r²SCAN's energies, in HSE06's gap of 2.3 eV, has (+1/0) at 0.43 eV; (0/−1) at 1.05 eV; (−1/−2) at 1.67 eV. That puts (+1/0) 1.88 eV, (0/−1) 1.26 eV and (−1/−2) 0.65 eV below HSE06's conduction-band bottom.", "At a charge of −2, with three unpaired electrons and 78% of the atoms' spin on one Cu, two Se and two S, one Cu atom nearby moves 2.5 Å, into the empty site, and then has 2 S at 2.22 Å and 2 Se at 2.51 Å. At a charge of −1, with two unpaired electrons and 59% of the atoms' spin on one Cu and two Se, its 2 nearest S (at first 2.31 Å away) move about 0.05 Å inwards, its 2 nearest Se (at first 2.44 Å away) move about 0.15 Å inwards, and its 6 nearest Cu (at first 2.76 to 2.81 Å away) move about 0.15 Å inwards. At a charge of 0, with one unpaired electron and 75% of the atoms' spin on four Cu, its 2 nearest S (at first 2.31 Å away) move about 0.1 Å inwards, its 2 nearest Se (at first 2.44 Å away) move about 0.15 Å inwards, and its 6 nearest Cu (at first 2.76 to 2.81 Å away) move about 0.15 Å inwards.", "At a charge of 0, DD-RSH-CAM leaves a force of 1.3 eV/Å, net of any in the perfect cell, on an atom, so that state might gain up to some tenths of an eV by relaxing.", "At a charge of −3 or above, the vacancy's holes can bond the anions around it in many ways. So further starting structures brought those anions together, or moved one towards the empty site. The most promising new structures, if any, were also relaxed in r²SCAN, and count where it finds them clearly lower. A still lower one isn't ruled out. Not every starting structure settled in the search for a distortion that traps a hole at a charge of −3, so a lower state at a charge of −2 may have been missed.", "Each charge's spin was chosen at a k-point that splits degenerate levels, and in PBEsol unless another came close there, so a higher one may be the true one. At a charge of −2 it has in effect become Cu on Nb's site beside a vacancy of Cu. No barrier to that change was calculated, so a plain vacancy may persist, with other levels. Only the nearest neighbours are listed, so longer bonds may be left out.", "The study in r²SCAN has these doubts, which the hybrid hasn't tested. With the Fermi level at the conduction-band bottom, Cu on Nb's site and a distant vacancy of Cu together cost 1.4 eV less, so there this vacancy may turn into such a pair."], "on_the_method": {"known_error": "This sort of defect wasn't checked systematically, but donors' levels deeper than 0.1 eV were 0.4 eV from measured ones on average, and anion vacancies' 0.2 eV."}}, "run_times": {"this_property": ["Our DFT code, r²SCAN DFPT permittivity and Born charges with their ground state (8 atoms, 96 k-points, further k-points of its own for the field's response): 21 s on 16 vCPUs (AMD EPYC).", "Our DFT code, RPA@r²SCAN dielectric matrix at one q-point with its ground state (8 atoms, 2 k-points, 722 empty bands, 150 eV screening cutoff): 11 s on 16 vCPUs (AMD EPYC).", "Our DFT code, DD-RSH-CAM single point (8 atoms, 54 k-points): 45 s on 16 vCPUs (AMD EPYC).", "Our DFT code, DD-RSH-CAM's screened stand-in single point with band energies (8 atoms, 54 k-points, bands at 7 k-points): 83 s on 16 vCPUs (AMD EPYC).", "Our DFT code, r²SCAN single point (8 atoms, 48 k-points): 9 s on 4 vCPUs (AMD EPYC).", "Our DFT code, HSE06 single point with band energies (8 atoms, 54 k-points, bands at 7 k-points): 76 s on 16 vCPUs (AMD EPYC).", "Our DFT code, r²SCAN single point with band energies (8 atoms, 108 k-points, bands at 4 k-points): 10 s on 4 vCPUs (AMD EPYC).", "Our DFT code, r²SCAN DFPT Γ-point phonons, permittivity and Born charges with their ground state (8 atoms, 96 k-points, further k-points of its own for the field's response): 42 s on 16 vCPUs (AMD EPYC).", "pydefect, finite-size charge corrections, 65 runs: 1 to 3 s each on 4 vCPUs, summing to 2.4 min.", "Its runs, timed or not, include those on the perfect crystal, and the semilocal search for the defect's structures."]}}